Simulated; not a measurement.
{"formula": "NaPbF3", "space_group": "R3c", "property": "orbital make-up of the electronic states", "method": {"name": "r²SCAN, with Löwdin's projections of the states", "program": "our DFT code", "known_error": "In our tests on 61 crystals, our DFT code and VASP agreed within 0.05 eV on a centre and 1 point on a share nine times in ten, but another choice of orbitals often changes a share by 10 to 60% of itself, and typically moves a centre by 0.1 eV, or by 0.3 for an early metal's d and 0.7 for a metal's p."}, "notes": ["Our DFT code projects the states on free atoms' orbitals, made orthogonal by Löwdin's method, and our own script averages over energy, so counts and shares are approximate.", "A shell's centre is the mean energy of the middle 80% of its filled states, over all its element's atoms, and its marks are the means around their 10% and 90% points. Its count includes its share of the bonds, so a formally empty shell has one too.", "What a shell has below the lowest energy that is counted, as in the 2s bands of N, O and F, is left out, so its count can be short.", "Energies are from the valence-band top, and states are counted down to −12 eV, or −17 for Pb 6s. A shell may have gaps between its marks, so its centre is a mean and needn't be a level. Weight in a distant band can pull a mark far out, and the centre too.", "The shares of the highest filled and the lowest empty state are means over any states that are degenerate with them. Those within 0.3 eV can differ, since a flatter band nearby can outweigh that state.", "The rest of the states lies in shells that aren't named, such as most elements' outer s, or in no orbital, as between the atoms. Most metals' empty p shells aren't projected on, so their neighbours' counts and shares take in part of that weight.", "These states are calculated without spin–orbit coupling, which would split Pb 6p.", "The remaining notes are on the crystal's structure and ground state.", "Without spin–orbit coupling, the gap in r²SCAN of a halide of Tl or Pb is typically about 10% too narrow.", "With spin–orbit coupling a gap in r²SCAN is usually too narrow, so it needn't be nearer the real one than the gap without."], "structure": {"cell": {"a": 6.106, "c": 14.682}, "sites": [["Na", "6a", 0, 0, 0], ["Pb", "6a", 0, 0, 0.2235], ["F", "18b", 0.0455, 0.2927, 0.1087]], "relaxed_in": "r²SCAN", "starting_structure": "a calculated one, made by putting other elements into a structure from the Materials Project or the Crystallography Open Database and relaxing it with the learned potential PET-OMat"}, "values": {"filled_shells": {"Pb 6s": {"electrons_per_atom": 1.8, "centre_eV": -4.41, "lower_mark_eV": -6.3, "upper_mark_eV": -0.1}, "Pb 6p": {"electrons_per_atom": 0.7, "centre_eV": -2.86, "lower_mark_eV": -3.4, "upper_mark_eV": -1.1}, "F 2p": {"electrons_per_atom": 5.7, "centre_eV": -2.27, "lower_mark_eV": -3.5, "upper_mark_eV": -1.3}}, "shares_within_0.3_eV_of_the_valence_band_top_percent": {"F 2p": 63, "Pb 6s": 32, "Pb 6p": 4, "the rest": 1}, "shares_within_0.3_eV_of_the_conduction_band_bottom_percent": {"Pb 6p": 72, "F 2p": 10, "Pb 6s": 1, "the rest": 17}, "shares_of_the_highest_filled_state_percent": {"F 2p": 61, "Pb 6s": 33, "Pb 6p": 6, "the rest": 1}, "shares_of_the_lowest_empty_state_percent": {"Pb 6p": 72, "F 2p": 9, "the rest": 18}}, "ground_state": {"method": "r²SCAN", "program": "our DFT code", "energy_above_hull_meV_per_atom": 19, "magnetic_order": "none"}, "run_times": {"this_property": ["Our DFT code, r²SCAN single point with density of states (10 atoms, 5×5×5 k-mesh, 11×11×11 k-mesh for the density of states): 28 s on 16 vCPUs (Intel Xeon)."]}}